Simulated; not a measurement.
{"title": "Cl* + H* → HCl(g), at neighbouring atoms of two dimers in one row (Si–Cl and Si–H) on otherwise H-covered Si(001)-2×1, with one P atom in the nearest like top site that isn't bonded to the site", "sort": "recombinative desorption", "process": "epitaxy on Si from the vapour, or its doping, pretreatment or contamination", "equation": "Cl* + H* → HCl(g)", "surface": "H-covered Si(001)-2×1, with one P atom in the nearest like top site that isn't bonded to the site: rows of dimers, eight to a cell. Each dangling bond bears H, except on P and at the reacting site. The site is neighbouring atoms of two dimers in one row (Si and Si), of which the first bears Cl and the second H. In the equation, * marks a group on the surface.", "series": [{"series": "recombinative desorption, as a guest atom changes (reaction: Cl* + H* → HCl(g); crystal: Si; face: (001)-2×1; cover of the other sites: H; at neighbouring atoms of two dimers in one row (Si–Cl and Si–H))", "what_changes": "a guest atom", "here": "with one P atom in the nearest like top site that isn't bonded to the site"}, {"series": "recombinative desorption, as the reaction changes (crystal: Si; face: (001)-2×1; cover of the other sites: H; site: neighbouring atoms of two dimers in one row; a guest atom: with one P atom in the nearest like top site that isn't bonded to the site)", "what_changes": "the reaction", "here": "Cl* + H* → HCl(g), at neighbouring atoms of two dimers in one row (Si–Cl and Si–H)"}, {"series": "recombinative desorption, as the site changes (reaction: Cl* + H* → HCl(g); crystal: Si; face: (001)-2×1; cover of the other sites: H; a guest atom: with one P atom in the nearest like top site that isn't bonded to the site)", "what_changes": "the site", "here": "at neighbouring atoms of two dimers in one row (Si–Cl and Si–H)"}, {"series": "recombinative desorption, as the cover of the other sites changes (reaction: Cl* + H* → HCl(g); crystal: Si; face: (001)-2×1; a guest atom: with one P atom in the nearest like top site that isn't bonded to the site; at neighbouring atoms of two dimers in one row (Si–Cl and Si–H))", "what_changes": "the cover of the other sites", "here": "H"}], "method": {"slab": "The slab has 7 atomic layers, and was built at the bulk's r²SCAN+rVV10 lattice constants. Its lowest two layers are held, as is the underside's ending of H. The top's reconstruction and cover were chosen, and weren't tested against others. For this record DFT relaxed all but the 64 held atoms of the slab's 159 (Si₁₁₁PH₄₆Cl), in a periodic cell of 15.37 by 15.37 Å at 90° (2.36 nm²) that is 25 Å high.", "dft": "Plane-wave PAW DFT in our DFT code, with a cutoff of 510 eV (around which the plane waves fade out), the single k-point (0.25, 0.25), Gaussian smearing of 0.02 eV and a dipole correction. Each gas is one molecule in a box, at the same cutoff. Structures were converged on r²SCAN+rVV10's own forces, to 0.03 eV/Å unless a doubt says otherwise, by our optimiser, in which a learned potential only chooses the next point. Each energy is then a single point with a search for lower electronic states, magnetic ones included. The values in HSE06-D3(BJ), rev-vdW-DF2 and RPBE are such single points on r²SCAN+rVV10's structures, and not those methods' own minima or saddles. RPBE has no dispersion term, so can put a state that dispersion binds, as it does a large adsorbed molecule, far too high.", "search": "Paths were searched with the potential PET-MAD (PET-MAD-S 1.6, learned from r²SCAN without spin), with D3(BJ) added. From 1 choice of reacting atoms it relaxed 95 poses with the bonds half made, tried to climb from 1 of them to saddles, and drove the bonds from 26 other starts, and found 5 paths, repeats included. 2 of the lowest paths were then tried in DFT. The record gives one that runs downhill from the gas if there is one, and otherwise the lowest, preferring those without side reactions. Each saddle has a negative curvature in DFT, and was followed down on both sides. A lower path, or another reaction altogether, may exist.", "zero_point_terms": "They are harmonic, from the vibrations of 11 atoms at and around the reacting bonds, with all the others held. Each is for r²SCAN+rVV10's own states, and needn't suit a method whose value is between others."}, "known_errors": ["This sort of step missed our check against measurements. Against 6 measured barriers to the desorption of H₂ from Si, Ge and diamond, and of HCl and HBr from Ge, with zero-point terms added and the lowest of our mechanisms for each, r²SCAN+rVV10 was off by 0.33 eV on average (15% of their mean size), and too high in 4. On the same structures the error was 0.34 eV (15%) in HSE06-D3(BJ), 0.43 eV (19%) in rev-vdW-DF2, 0.49 eV (21%) in RPBE. Of 8 differences over 0.3 eV between those cases, r²SCAN+rVV10 had the right sign in 8, and was off by 0.63 eV (39%) on average. Most of the references rest on desorption peaks with an assumed prefactor, and are uncertain by about 15%. The largest misses, on diamond, are each for one mechanism. ", "In 94 random steps of this kind, a second search with two to four times the tries found a path more than 0.1 eV lower, or one with no barrier, in 6, where barriers averaged 1.0 eV. Six slower ones hadn't ended, and neither search can find a mechanism that wasn't among its routes.", "On our structures, mostly of non-metals, VASP's single points repeated 133 of r²SCAN+rVV10's barriers to 0.008 eV on average (1% of their mean size), and 159 reaction energies to 0.012 eV (1%). A finer k-mesh moved such values by under 0.01 eV on average (under 1%), and by 0.17 eV at most.", "Energies are electronic ones, extrapolated to no smearing, with no zero-point, thermal or entropy terms and no spin–orbit coupling. They hold for this slab and coverage, and the slab's size wasn't varied for this case."], "doubts": ["Some of these results are doubtful; see the notes after them."], "reacting_bonds": {"site_and_mechanism": "the two groups join and leave", "bonds_to_form": ["Cl159–H158"], "bonds_to_break": ["Si15–H158"], "bonds_free_to_break_or_stay": ["Si11–Cl159"]}, "outcome": "One saddle was found on the path. The path's largest rise is from the surface before the step to the products apart.", "values": [{"quantity": "barrier", "definition": "The energy of the saddle less that of the surface before the step.", "eV": {"r²SCAN+rVV10": 2.98, "HSE06-D3(BJ)": 2.96, "rev-vdW-DF2": 2.74, "RPBE": 2.7}, "agreement": "The slab's 3 methods with dispersion span 0.24 eV, or 8% of r²SCAN+rVV10's value.", "zero_point_term_to_add_eV": {"r²SCAN+rVV10": -0.09}}, {"quantity": "reverse barrier", "definition": "The energy of the saddle less that of the path's end.", "eV": {"r²SCAN+rVV10": 0.04, "HSE06-D3(BJ)": 0.08, "rev-vdW-DF2": -0.14, "RPBE": -0.13}, "agreement": "The slab's 3 methods with dispersion disagree on the sign, and span 0.22 eV. RPBE, without dispersion, has the opposite sign to r²SCAN+rVV10.", "zero_point_term_to_add_eV": {"r²SCAN+rVV10": -0.04}}, {"quantity": "largest rise", "definition": "Each method's own largest rise from one state to a later one, between the reactants and the products, among the states that it calculated. In r²SCAN+rVV10 it's from the surface before the step to the products apart.", "eV": {"r²SCAN+rVV10": 3.14, "HSE06-D3(BJ)": 3.13, "rev-vdW-DF2": 3.08, "RPBE": 2.83}, "agreement": "The slab's 3 methods with dispersion span 0.06 eV, or 2% of r²SCAN+rVV10's value.", "zero_point_term_to_add_eV": {"r²SCAN+rVV10": -0.08}}, {"quantity": "reaction energy", "definition": "The energy of the products apart less that of the surface before the step. It's negative where the step releases energy. The surface after is the lowest of 2 relaxed forms.", "eV": {"r²SCAN+rVV10": 3.14, "HSE06-D3(BJ)": 3.13, "rev-vdW-DF2": 3.08, "RPBE": 2.73}, "agreement": "The slab's 3 methods with dispersion agree on the sign, and span 0.06 eV, or 2% of r²SCAN+rVV10's value. RPBE, without dispersion, has the same sign as r²SCAN+rVV10.", "zero_point_term_to_add_eV": {"r²SCAN+rVV10": -0.08}}, {"quantity": "reaction energy before anything leaves", "definition": "The energy of the path's end less that of the surface before the step.", "eV": {"r²SCAN+rVV10": 2.94, "HSE06-D3(BJ)": 2.88, "rev-vdW-DF2": 2.88, "RPBE": 2.83}, "agreement": "The slab's 3 methods with dispersion agree on the sign, and span 0.06 eV, or 2% of r²SCAN+rVV10's value. RPBE, without dispersion, has the same sign as r²SCAN+rVV10.", "zero_point_term_to_add_eV": {"r²SCAN+rVV10": -0.05}}, {"quantity": "desorption energy of what leaves", "definition": "The energy of the products apart less that of the path's end. It includes the surface's relaxation afterwards, and no barrier to it was searched for.", "eV": {"r²SCAN+rVV10": 0.2, "HSE06-D3(BJ)": 0.25, "rev-vdW-DF2": 0.2, "RPBE": -0.1}, "agreement": "The slab's 3 methods with dispersion agree on the sign, and span 0.05 eV, or 25% of r²SCAN+rVV10's value. RPBE, without dispersion, has the opposite sign to r²SCAN+rVV10.", "zero_point_term_to_add_eV": {"r²SCAN+rVV10": -0.03}}], "rate_constants": {"about": "log₁₀ of rates in s⁻¹ over one saddle at one site, by harmonic transition-state theory. Each takes its method's energies, and r²SCAN+rVV10's quantum vibrations of the atoms that the zero-point terms cover, with those under 50 cm⁻¹ raised to that. The spread is that of the methods with dispersion. It isn't the whole error, since tunnelling, other paths, anharmonic motion and the other atoms' entropy are left out. None is given where a barrier is too low for the theory, or from a molecule that the method binds by under 3kT. They haven't been checked against measurements, and aren't rates of growth or etching.", "tables": [{"of": "From the surface before the step over the saddle. The products lie above this saddle, so the whole step can be far slower.", "rates": [{"celsius": 400, "log10_per_second": {"r²SCAN+rVV10": -8.1, "HSE06-D3(BJ)": -7.9, "rev-vdW-DF2": -6.2, "RPBE": -6.0}, "spread_in_decades": 1.9}, {"celsius": 600, "log10_per_second": {"r²SCAN+rVV10": -3.0, "HSE06-D3(BJ)": -2.9, "rev-vdW-DF2": -1.6, "RPBE": -1.4}, "spread_in_decades": 1.4}, {"celsius": 800, "log10_per_second": {"r²SCAN+rVV10": 0.1, "HSE06-D3(BJ)": 0.2, "rev-vdW-DF2": 1.3, "RPBE": 1.5}, "spread_in_decades": 1.2}, {"celsius": 1000, "log10_per_second": {"r²SCAN+rVV10": 2.3, "HSE06-D3(BJ)": 2.4, "rev-vdW-DF2": 3.3, "RPBE": 3.4}, "spread_in_decades": 1.0}]}, {"of": "Backwards from the path's end over the saddle. The molecule can desorb instead, so this doesn't rank gases by how readily they react.", "rates": [{"celsius": 400, "log10_per_second": {"r²SCAN+rVV10": null, "HSE06-D3(BJ)": 11.5, "rev-vdW-DF2": null, "RPBE": null}}]}]}, "notes": ["Where two minima follow each other on the path, the saddle between them wasn't located. They can differ in conformation or in bonding."], "states": {"about": "All of these are r²SCAN+rVV10's, unless a key names another method. An atom's number is its place in the cell, and a bonded neighbour is any atom within about 1.3 times the sum of the covalent radii, which at a saddle can be a mere contact. Energies count from the surface before the step, with any arriving gas far away. An imaginary wavenumber is from DFT's curvature along a direction that the optimiser's model gave, so its size is a lower limit. Stiff vibrations are the harmonic ones above 1300 cm⁻¹, of the atoms around the reacting bonds alone. Bader's charges are left out where their basins were doubtful, and on a slab with covalent bonds between like atoms, where their signs can mislead. Löwdin's are on another scale, and are too positive by the electrons that their orbitals miss, as their mean shows. Atoms' moments are Hirshfeld's. A slab's gap and edges are those of the whole thin slab at its k-points, surface states and underside included, so they aren't the material's own. Those points omit Γ, so they can overstate even the slab's gap, and serve only to compare states. Where a molecule has no bound empty level, its LUMO is a state of its box. The dipole is the whole cell's, and is positive where its positive end is on top.", "in_order": [{"state": "the surface before the step", "is": "a minimum", "energy_eV": 0.0, "lengths_Å": {"Cl159–H158": 3.92, "Si15–H158": 1.49, "Si11–Cl159": 2.08}, "stiff_vibrations_per_cm": [2160, 2164, 2167], "bonded_neighbours_Å": {"Si11": "Cl159 2.08, Si27 2.37, Si23 2.38, Si12 2.41", "Si15": "H158 1.49, Si27 2.37, Si31 2.37, Si16 2.41", "H158": "Si15 1.49", "Cl159": "Si11 2.08"}, "loewdin_charges_e": {"Si11": 0.37, "Si15": 0.16, "H158": -0.04, "Cl159": -0.24, "mean of all atoms": 0.04}, "gap_eV": {"r²SCAN+rVV10": 1.93, "HSE06-D3(BJ)": 2.38}, "band_edges_from_the_vacuum_eV": {"r²SCAN+rVV10": {"highest_filled": -5.51, "lowest_empty": -3.59}, "HSE06-D3(BJ)": {"highest_filled": -5.77, "lowest_empty": -3.38}}, "dipole_e_Å": 0.0}, {"state": "the path's start", "is": "a minimum", "energy_eV": 0.0, "lengths_Å": {"Cl159–H158": 3.91, "Si15–H158": 1.49, "Si11–Cl159": 2.08}}, {"state": "the saddle", "is": "a saddle", "energy_eV": 2.98, "lengths_Å": {"Cl159–H158": 1.36, "Si15–H158": 2.18, "Si11–Cl159": 3.3}, "angles_deg": {"Si15–H158–Cl159": 163, "Si11–Cl159–H158": 79}, "imaginary_wavenumber_per_cm": 125, "stiff_vibrations_per_cm": [1739, 2156, 2170], "bonded_neighbours_Å": {"Si11": "Si27 2.32, Si23 2.36, Si12 2.39", "Si15": "Si27 2.36, Si31 2.37, Si16 2.41", "H158": "Cl159 1.36", "Cl159": "H158 1.36"}, "loewdin_charges_e": {"Si11": 0.14, "Si15": -0.1, "H158": 0.19, "Cl159": -0.22, "mean of all atoms": 0.04}, "moments_muB": {"cell": 0.0, "Si11": 0.3, "Si15": -0.24}, "gap_eV": {"r²SCAN+rVV10": 0.49, "HSE06-D3(BJ)": 0.71}, "dipole_e_Å": -0.12}, {"state": "intermediate 1", "is": "a minimum", "energy_eV": 2.93, "lengths_Å": {"Cl159–H158": 1.32, "Si15–H158": 2.32, "Si11–Cl159": 3.82}}, {"state": "the path's end", "is": "a minimum", "energy_eV": 2.94, "lengths_Å": {"Cl159–H158": 1.29, "Si15–H158": 4.83, "Si11–Cl159": 3.84}, "stiff_vibrations_per_cm": [2159, 2161, 2806], "bonded_neighbours_Å": {"Si11": "Si27 2.35, Si23 2.36, Si12 2.40", "Si15": "Si27 2.35, Si31 2.36, Si16 2.40", "H158": "Cl159 1.29", "Cl159": "H158 1.29"}, "loewdin_charges_e": {"Si11": 0.03, "Si15": 0.03, "H158": 0.26, "Cl159": -0.18, "mean of all atoms": 0.04}, "moments_muB": {"cell": 0.0, "Si15": -0.57, "Si11": 0.56}, "gap_eV": {"r²SCAN+rVV10": 1.22, "HSE06-D3(BJ)": 1.54}, "dipole_e_Å": 0.06}, {"state": "the surface after the step", "is": "a minimum", "stiff_vibrations_per_cm": [2158, 2160], "bonded_neighbours_Å": {"Si11": "Si27 2.35, Si23 2.36, Si12 2.40", "Si15": "Si31 2.35, Si27 2.35, Si16 2.40"}, "loewdin_charges_e": {"Si11": 0.02, "Si15": 0.03, "mean of all atoms": 0.04}, "moments_muB": {"cell": 0.0, "Si15": 0.58, "Si11": -0.58}, "gap_eV": {"r²SCAN+rVV10": 1.21, "HSE06-D3(BJ)": 1.54}, "band_edges_from_the_vacuum_eV": {"r²SCAN+rVV10": {"highest_filled": -5.17, "lowest_empty": -3.96}, "HSE06-D3(BJ)": {"highest_filled": -5.35, "lowest_empty": -3.81}}, "dipole_e_Å": 0.11}, {"state": "the leaving gas", "is": "a molecule of HCl", "lengths_Å": {"Cl159–H158": 1.28}, "stiff_vibrations_per_cm": [2969], "bonded_neighbours_Å": {"H158": "Cl159 1.28", "Cl159": "H158 1.28"}, "loewdin_charges_e": {"H158": 0.28, "Cl159": -0.19, "mean of all atoms": 0.05}, "homo_lumo_gap_eV": {"r²SCAN+rVV10": 7.77, "HSE06-D3(BJ)": 8.29}}]}, "structures": {"about": "Positions in Å of the reacting groups and the atoms that hold them, with the vacuum along +z. The slab is periodic in its plane, so two bonded atoms may be printed a cell apart. The minima and saddles are r²SCAN+rVV10's.", "the path's start": "Si11 8.39 7.64 14.95; Si12 10.81 7.68 14.99; Si15 8.40 11.53 14.99; Si16 10.80 11.53 14.99; Si23 7.83 5.67 13.74; Si27 7.79 9.59 13.76; Si31 7.79 13.47 13.78; H158 7.86 11.52 16.38; Cl159 7.62 7.64 16.88", "the saddle": "Si11 8.45 7.67 14.76; Si12 10.83 7.69 14.97; Si15 8.37 11.53 15.06; Si16 10.79 11.54 14.99; Si23 7.82 5.65 13.73; Si27 7.76 9.65 13.76; Si31 7.80 13.45 13.79; H158 7.90 10.26 16.77; Cl159 7.80 9.20 17.61", "the path's end": "Si11 8.41 7.63 14.93; Si12 10.81 7.68 14.98; Si15 8.42 11.54 14.93; Si16 10.82 11.54 14.99; Si23 7.83 5.67 13.74; Si27 7.77 9.58 13.79; Si31 7.79 13.48 13.77; H158 5.06 8.70 16.93; Cl159 6.00 9.53 17.23"}, "notes_on_the_results": {"doubts": ["Another proposed path, which might be lower, came to nothing in DFT. The path has a hump, at which no saddle was found."]}, "run_times": ["relaxations with the learned potential PET-MAD and D3(BJ) (159 atoms): 30 s on 8 vCPUs (AMD EPYC).", "search for the step's paths with the learned potential PET-MAD and D3(BJ) (159 atoms): 4,019 s on 16 vCPUs (AMD EPYC).", "r²SCAN+rVV10 relaxation in our DFT code, with the learned potential PET-MAD choosing the steps, 4 runs (157 to 159 atoms): 49 to 192 s each on 16 vCPUs (AMD EPYC).", "r²SCAN+rVV10 single point in our DFT code, with a search for lower electronic states, 9 runs (157 to 159 atoms): 93 to 376 s each on 16 vCPUs (AMD EPYC).", "r²SCAN+rVV10 search for saddles and their ends in our DFT code, with the learned potential PET-MAD choosing the steps (159 atoms): 12,195 s on 16 vCPUs (AMD EPYC).", "r²SCAN+rVV10 relaxation of a molecule in our DFT code, with the learned potential PET-MAD choosing the steps (2 atoms): 24 s on 8 vCPUs (AMD EPYC).", "r²SCAN+rVV10 single point of a molecule in our DFT code, with a search for lower electronic states (2 atoms): 17 s on 8 vCPUs (Intel Xeon).", "rev-vdW-DF2 single point of a molecule in our DFT code, with a search for lower electronic states (2 atoms): 14 s on 8 vCPUs (AMD EPYC).", "RPBE single point of a molecule in our DFT code, with a search for lower electronic states (2 atoms): 8 s on 8 vCPUs (AMD EPYC).", "HSE06-D3(BJ) single point of a molecule in our DFT code, with a search for lower electronic states (2 atoms): 13 s on 8 vCPUs (Intel Xeon).", "rev-vdW-DF2 single point in our DFT code, with a search for lower electronic states (159 atoms): 83 s on 16 vCPUs (AMD EPYC).", "RPBE single point in our DFT code, with a search for lower electronic states (159 atoms): 67 s on 16 vCPUs (AMD EPYC).", "HSE06-D3(BJ) single point in our DFT code, with a search for lower electronic states (159 atoms): 26 s on one H200.", "rev-vdW-DF2 single points on 3 structures in our DFT code, with a search for lower electronic states (159 atoms): 567 s on 16 vCPUs (AMD EPYC).", "RPBE single points on 3 structures in our DFT code, with a search for lower electronic states (159 atoms): 453 s on 16 vCPUs (AMD EPYC).", "HSE06-D3(BJ) single points on 3 structures in our DFT code, with a search for lower electronic states (159 atoms): 71 s on one H200.", "r²SCAN+rVV10 force constants by finite differences in our DFT code, 4 runs (157 to 159 atoms): 1,063 to 4,429 s each on 16 vCPUs (AMD EPYC, Intel Xeon).", "r²SCAN+rVV10 force constants by finite differences in our DFT code (2 atoms): 28 s on 8 vCPUs (AMD EPYC)."]}